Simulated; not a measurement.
{"material": "amorphous Zr₇₆Cu₂₄", "nominal_atomic_percent": {"Cu": 24.0, "Zr": 76.0}, "how_its_cells_were_made": "The learned potential PET-MAD-S 1.6 cooled 6 melts of about 100 atoms (starting temperature 1800 to 2100 K) at 14 to 42 K/ps, with its pressure corrected to DFT's, to 45% of their starting temperature, and then to 300 K in a few ps. VASP, in r²SCAN at one k-point, without spin, then relaxed each glass's atoms and volume at 0 K. So fast a quench leaves more disorder than a real glass has, and the composition may really crystallise or unmix.", "cells": 6, "density": {"method": "The volume that VASP's r²SCAN gave after the learned potential's quench.", "known_error": "Against 31 measured amorphous metals it was 3% high on average, and its root-mean-square error in a change was 9%.", "g_per_cm3": 6.87}, "resistivity": {"method": "Calculated by the Kubo–Greenwood formula, in r²SCAN without spin, by our plane-wave PAW DFT code, at 500 eV on a shifted 3×3×3 mesh. The formula's delta function is broadened to a half-width of 0.1 eV at 1/e of its height. The cells' conductivities are averaged over the axes and then over the cells. The structure is VASP's relaxed one, with no thermal motion, so the temperature enters only by the Fermi function. Spin–orbit coupling, localisation beyond the cell, and a real sample's impurities, voids and surfaces are left out.", "known_error": "It narrowly missed our bar on 93 measured amorphous metals with under 40% of Mn, Fe and Co. It was about 10% low on average, and the root-mean-square error of the logarithm was 26% (32% among films), against 53% for one constant. By a split made afterwards, the 71 that are based on transition metals give 21% against 28%, with 83% of clearly different pairs in the right order, where our bar is 85%. All ten that measure over 300 µΩ cm came out at 0.4 to 0.7 of that. Only one of the 93 held nitrogen, and none was a boride or phosphide of an early transition metal.", "numerical_tests": "In tests on other cells, a 4×4×4 mesh moved seven resistivities by −2 to +7%. In PBEsol, 200 atoms moved three glasses' by about 1%, and raised a better conductor's by 19%. Our own sum on VASP's matrix elements agreed within 3% in three cells, in r²SCAN and PBEsol.", "at_300_k_microohm_cm": 156.0, "its_standard_error_over_the_cells": 0.9, "by_cell_microohm_cm": {"1": 154.0, "2": 154.0, "3": 159.0, "4": 155.0, "5": 158.0, "6": 154.0}, "at_other_broadenings_microohm_cm": {"0.05 eV": 157.0, "0.2 eV": 151.0, "0.4 eV": 146.0}, "notes_on_the_results": {"cautions": ["Among the checked alloys that were calculated at 100 to 200 µΩ cm, one constant did as well as this method (22%), so a small difference from another such alloy may not be real."]}}, "thermal_conductivity": {"method": "The electrons' part is from the same Kubo–Greenwood sums, in r²SCAN without spin, by our plane-wave PAW DFT code. The vibrations' part is by the harmonic theory of Allen and Feldman, in r²SCAN without spin, by our plane-wave PAW DFT code. That relaxed the atoms of cells 1 and 2 again, and found the force constants by perturbation theory, at 500 eV and Γ with the levels smeared by 0.2 eV. They were interpolated to 4×4×4 wavevectors, and the theory's delta function was given a standard deviation of 0.44 to 0.45 meV. The structure is frozen at every temperature. Anharmonicity and the long free paths of sound waves are left out.", "known_error": "It failed our check on 17 totals from laboratories, with a root-mean-square error of the logarithm of 44%, against 42% for a guess from one resistivity for all. Without one paper's three Fe–Sn films, whose values are indirect, those are 27 and 39%. By a split made afterwards, the seven non-magnetic ones, all bulk glasses of Zr or Pd, give 9 and 15%, but are too few to judge by. The electrons' part has the resistivity's error. In five non-magnetic glasses the vibrations' part was 0.4 to 0.8 of what the measured total leaves after the Wiedemann–Franz law. Only room temperature was compared.", "cautions": ["Some of these results are doubtful; see the notes after them."], "total_at_300_k_w_per_m_k": 5.37, "electrons_part_at_300_k_w_per_m_k": 4.75, "their_lorenz_number_v2_per_k2": 2.46e-08, "vibrations_part_at_300_k_w_per_m_k": 0.62, "total_by_temperature_w_per_m_k": {"100 K": 2.08, "150 K": 2.93, "200 K": 3.75, "250 K": 4.56, "300 K": 5.37, "400 K": 6.99, "500 K": 8.63, "600 K": 10.3}, "notes_on_the_results": {"cautions": ["In cell 1, some interpolated modes away from Γ are imaginary, and are left out."]}}, "thermopower": {"method": "The same Kubo–Greenwood sums, in r²SCAN without spin, by our plane-wave PAW DFT code.", "known_error": "It isn't converged in the mesh or the broadening, and halving or doubling that flipped its sign in about a third of 270 alloys. In three papers' nine glasses, eight of them based on Ca or Ga, its sign was right, and its root-mean-square error was 4 µV/K, against 6 for guessing zero. It didn't follow their changes with composition.", "at_300_k_microvolt_per_k": 2.2, "its_standard_error_over_the_cells": 0.6, "at_other_broadenings_microvolt_per_k": {"0.05 eV": 0.9, "0.2 eV": 1.7}}, "density_of_states": {"method": "Our sums over the same levels, in r²SCAN without spin, by our plane-wave PAW DFT code, each broadened by exp(−x²/s²) with s = 0.15 eV, and counting both spins.", "known_error": "It wasn't checked against measurements. A measured Sommerfeld coefficient is larger than the bare one, by the electrons' coupling to vibrations and spins.", "at_the_fermi_level_per_ev_and_atom": 1.0, "bare_sommerfeld_coefficient_mj_per_k2_and_mole_of_atoms": 2.4, "by_depth_below_the_fermi_level_per_ev_and_atom": {"0.5 eV": 1.18, "1 eV": 1.17, "1.5 eV": 0.92, "2 eV": 0.8, "2.5 eV": 0.71, "3 eV": 1.04, "3.5 eV": 2.36, "4 eV": 1.85, "4.5 eV": 0.35, "5 eV": 0.19, "5.5 eV": 0.12, "6 eV": 0.11, "6.5 eV": 0.05, "7 eV": 0.01, "7.5 eV": 0.0, "8 eV": 0.0}}, "thermodynamics": {"method": "Our harmonic sums over the modes of cells 1 and 2, in r²SCAN without spin, by our plane-wave PAW DFT code, at constant volume and with no part for electrons or spins.", "known_error": "They weren't checked against measurements. They leave out anharmonicity, expansion, the glass transition and the configurational entropy.", "heat_capacity_j_per_g_k": {"100 K": 0.215, "150 K": 0.254, "200 K": 0.271, "250 K": 0.279, "300 K": 0.284, "400 K": 0.288, "500 K": 0.291, "600 K": 0.292}, "vibrational_entropy_at_300_k_j_per_k_and_mole_of_atoms": 39.1, "zero_point_energy_mev_per_atom": 24.8}, "notes_on_the_results": {"remarks": ["1 of the 6 melts showed Bragg peaks at first, and ended amorphous only when cooled again, faster."]}, "run_times": ["r²SCAN ground state and Kubo–Greenwood sums in our DFT code, 6 runs (100 atoms): 371 to 447 s each on 16 vCPUs (AMD EPYC).", "r²SCAN relaxation, perturbation theory and Allen–Feldman sums in our DFT code, 2 runs (100 atoms): 3,733 to 3,754 s each on 16 vCPUs (AMD EPYC)."]}